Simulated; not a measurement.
{"material": "amorphous Sc₀.₆Ge₀.₄O₁.₇ on 4H-SiC", "family": "amorphous insulators on GaN and silicon carbide", "design": {"channel": "4H-SiC", "host": "Sc", "guest": "Ge", "share": 0.4, "nitrogen": 0}, "what": "one periodic stack of amorphous Sc₀.₆Ge₀.₄O₁.₇ and 4H-SiC(0001), with two interfaces", "formula": "Sc24C120Ge16H24O80Si120", "method": "Quenched from the melt with the learned potential PET-MAD, and partly relaxed in r²SCAN with the channel's inner planes held. The barriers use this stack's line-up, HSE06 edges for the channel, and dielectric-dependent PBE0 edges for the vibrating glass. The channel is two mirrored halves, whose backs are capped with hydrogen and face each other across a gap.", "check_against_measurements": {"summary": "Barriers for holes were compared with 18 photoemission values from three groups, mostly of simple oxides on GaN. A change of insulator within one group's values was 0.63 eV off, against 1.03 eV for predicting no change, but among the metal oxides alone it was hardly better than predicting no change. Barriers for electrons failed the same check (1.6 eV off, no better than no change), and oxynitrides, the interface's own dipole and the other properties are unchecked.", "properties": {"barrier for holes": {"bar": "missed, with an error in a change of 0.63 eV, where 0.5 was allowed and predicting no change gives 1.03", "least_change_taken_as_resolved": "0.65 eV"}}, "failed": {"barrier for electrons": "an error in a change of 1.63 eV, against a bar of 0.50 and 1.60 for predicting no change"}}, "known_limit": "Against 12 measured cases on GaN and SiC, ten of this method's conduction edges were within about 0.8 eV, as often high as low. MgO's was about 3 eV too low, and that of an oxide of Al and Ti 1.5 eV too high. So a change in the barrier for electrons between insulators was no better than predicting none.", "caveats": ["By our own rule, a cell is partly crystallised if its cations' strongest Bragg peak is over half a perfect crystal's. Glassy ones have 0.15 to 0.4 of it, and some lie between.", "The hybrid's gaps of these glasses can miss those of real films by about 2 eV either way. Silica's is 9.9 eV against a measured 8.9 (Afanas'ev and Stesmans, 2000), and MgO's barriers on GaN are 2.3 eV for holes and 0.1 for electrons, against a measured 1.2 and 2.8 (Supardan and colleagues, 2019)."], "quench_ps": 13.8, "partly_crystallised": false, "strongest_bragg_peak_of_the_cations": 0.287, "barriers_ev": {"electrons": -0.017, "holes": 2.929}, "r2scan_gap_at_one_k_point_ev": 1.844, "largest_force_left_ev_angstrom": 0.078, "structure_from_learned_potential": {"lattice_angstrom": [[9.228, 5.328, 0.0], [-9.228, 5.328, 0.0], [0.0, 0.0, 46.593]], "sites_fractional": [["Si", 0.0006, 0.4949, 0.5868], ["Si", 0.1644, 0.8279, 0.5891], ["Si", 0.0021, 0.0013, 0.5882], ["Si", 0.1688, 0.3326, 0.5867], ["Si", 0.3324, 0.6645, 0.5884], ["Si", 0.338, 0.1683, 0.5902], ["Si", 0.4984, 0.5018, 0.5878], ["Si", 0.6692, 0.8337, 0.5887], ["Si", 0.5025, 0.9988, 0.5892], ["Si", 0.6728, 0.337, 0.5878], ["Si", 0.837, 0.6691, 0.5876], ["Si", 0.8332, 0.163, 0.5874], ["C", 0.1658, 0.6641, 0.5747], ["C", 0.3334, 0.998, 0.5767], ["C", 0.1706, 0.1661, 0.5751], ["C", 0.3333, 0.4998, 0.5737], ["C", 0.5011, 0.832, 0.5753], ["C", 0.5041, 0.3351, 0.5755], ["C", 0.6677, 0.6668, 0.575], ["C", 0.8346, 0.9986, 0.5741], ["C", 0.668, 0.168, 0.5751], ["C", 0.8365, 0.5011, 0.5744], ["C", 0.0031, 0.8354, 0.5746], ["C", 0.0, 0.3294, 0.5738], ["Si", 0.1666, 0.6664, 0.5342], ["Si", 0.333, 0.9996, 0.5351], ["Si", 0.1675, 0.1662, 0.5344], ["Si", 0.3334, 0.5002, 0.5338], ["Si", 0.5002, 0.833, 0.5346], ["Si", 0.5006, 0.3335, 0.5345], ["Si", 0.6666, 0.6669, 0.5344], ["Si", 0.8334, 0.9996, 0.534], ["Si", 0.6666, 0.1669, 0.5343], ["Si", 0.8336, 0.5001, 0.5339], ["Si", 0.0008, 0.8341, 0.5342], ["Si", 0.9999, 0.3325, 0.5337], ["C", 0.1667, 0.5, 0.5207], ["C", 0.3333, 0.8333, 0.5207], ["C", 0.1667, 1.0, 0.5207], ["C", 0.3333, 0.3333, 0.5207], ["C", 0.5, 0.6667, 0.5207], ["C", 0.5, 0.1667, 0.5207], ["C", 0.6667, 0.5, 0.5207], ["C", 0.8333, 0.8333, 0.5207], ["C", 0.6667, 1.0, 0.5207], ["C", 0.8333, 0.3333, 0.5207], ["C", 0.0, 0.6667, 0.5207], ["C", 0.0, 0.1667, 0.5207], ["Si", 0.1667, 0.5, 0.4801], ["Si", 0.3333, 0.8333, 0.4801], ["Si", 0.1667, 1.0, 0.4801], ["Si", 0.3333, 0.3333, 0.4801], ["Si", 0.5, 0.6667, 0.4801], ["Si", 0.5, 0.1667, 0.4801], ["Si", 0.6667, 0.5, 0.4801], ["Si", 0.8333, 0.8333, 0.4801], ["Si", 0.6667, 1.0, 0.4801], ["Si", 0.8333, 0.3333, 0.4801], ["Si", 0.0, 0.6667, 0.4801], ["Si", 0.0, 0.1667, 0.4801], ["C", 0.1667, 0.6667, 0.4666], ["C", 0.3333, 0.0, 0.4666], ["C", 0.1667, 0.1667, 0.4666], ["C", 0.3333, 0.5, 0.4666], ["C", 0.5, 0.8333, 0.4666], ["C", 0.5, 0.3333, 0.4666], ["C", 0.6667, 0.6667, 0.4666], ["C", 0.8333, 0.0, 0.4666], ["C", 0.6667, 0.1667, 0.4666], ["C", 0.8333, 0.5, 0.4666], ["C", 0.0, 0.8333, 0.4666], ["C", 0.0, 0.3333, 0.4666], ["Si", 0.1667, 0.6667, 0.426], ["Si", 0.3333, 0.0, 0.426], ["Si", 0.1667, 0.1667, 0.426], ["Si", 0.3333, 0.5, 0.426], ["Si", 0.5, 0.8333, 0.426], ["Si", 0.5, 0.3333, 0.426], ["Si", 0.6667, 0.6667, 0.426], ["Si", 0.8333, 0.0, 0.426], ["Si", 0.6667, 0.1667, 0.426], ["Si", 0.8333, 0.5, 0.426], ["Si", 0.0, 0.8333, 0.426], ["Si", 0.0, 0.3333, 0.426], ["C", 1.0, 0.5, 0.4127], ["C", 0.1667, 0.8333, 0.4127], ["C", 0.0, 0.0, 0.4127], ["C", 0.1667, 0.3333, 0.4127], ["C", 0.3333, 0.6667, 0.4127], ["C", 0.3333, 0.1667, 0.4127], ["C", 0.5, 0.5, 0.4127], ["C", 0.6667, 0.8333, 0.4127], ["C", 0.5, 1.0, 0.4127], ["C", 0.6667, 0.3333, 0.4127], ["C", 0.8333, 0.6667, 0.4127], ["C", 0.8333, 0.1667, 0.4127], ["Si", 1.0, 0.5, 0.372], ["Si", 0.1667, 0.8333, 0.372], ["Si", 0.0, 0.0, 0.372], ["Si", 0.1667, 0.3333, 0.372], ["Si", 0.3333, 0.6667, 0.372], ["Si", 0.3333, 0.1667, 0.372], ["Si", 0.5, 0.5, 0.372], ["Si", 0.6667, 0.8333, 0.372], ["Si", 0.5, 1.0, 0.372], ["Si", 0.6667, 0.3333, 0.372], ["Si", 0.8333, 0.6667, 0.372], ["Si", 0.8333, 0.1667, 0.372], ["C", 0.1667, 0.6667, 0.3585], ["C", 0.3333, 0.0, 0.3585], ["C", 0.1667, 0.1667, 0.3585], ["C", 0.3333, 0.5, 0.3585], ["C", 0.5, 0.8333, 0.3585], ["C", 0.5, 0.3333, 0.3585], ["C", 0.6667, 0.6667, 0.3585], ["C", 0.8333, 0.0, 0.3585], ["C", 0.6667, 0.1667, 0.3585], ["C", 0.8333, 0.5, 0.3585], ["C", 0.0, 0.8333, 0.3585], ["C", 0.0, 0.3333, 0.3585], ["H", 0.1667, 0.6667, 0.3355], ["H", 0.3333, 0.0, 0.3355], ["H", 0.1667, 0.1667, 0.3355], ["H", 0.3333, 0.5, 0.3355], ["H", 0.5, 0.8333, 0.3355], ["H", 0.5, 0.3333, 0.3355], ["H", 0.6667, 0.6667, 0.3355], ["H", 0.8333, 0.0, 0.3355], ["H", 0.6667, 0.1667, 0.3355], ["H", 0.8333, 0.5, 0.3355], ["H", 0.0, 0.8333, 0.3355], ["H", 0.0, 0.3333, 0.3355], ["Si", 0.0019, 0.5021, 0.9997], ["Si", 0.162, 0.8357, 0.002], ["Si", 0.999, 0.0077, 0.9979], ["Si", 0.1676, 0.3393, 0.9986], ["Si", 0.3416, 0.6703, 0.9997], ["Si", 0.3316, 0.1648, 0.9993], ["Si", 0.5014, 0.4988, 0.9989], ["Si", 0.6709, 0.8417, 0.0008], ["Si", 0.4965, 0.9975, 0.9993], ["Si", 0.6633, 0.3323, 0.9977], ["Si", 0.8376, 0.6697, 0.999], ["Si", 0.8312, 0.1707, 0.9999], ["C", 0.1698, 0.6691, 0.0128], ["C", 0.3313, 0.0001, 0.0137], ["C", 0.1678, 0.1712, 0.0122], ["C", 0.336, 0.5014, 0.0129], ["C", 0.5015, 0.8357, 0.0141], ["C", 0.4988, 0.3329, 0.0128], ["C", 0.6683, 0.6679, 0.0121], ["C", 0.8355, 0.0061, 0.0139], ["C", 0.6627, 0.167, 0.0126], ["C", 0.8331, 0.4998, 0.0122], ["C", 0.9971, 0.838, 0.0136], ["C", 0.0011, 0.3371, 0.0134], ["Si", 0.1674, 0.6668, 0.0538], ["Si", 0.3332, 0.0003, 0.0541], ["Si", 0.1667, 0.1675, 0.0532], ["Si", 0.3339, 0.4999, 0.0537], ["Si", 0.5002, 0.8339, 0.0541], ["Si", 0.4997, 0.3332, 0.0535], ["Si", 0.667, 0.6666, 0.0534], ["Si", 0.8341, 0.0012, 0.0539], ["Si", 0.6657, 0.1667, 0.0534], ["Si", 0.833, 0.4994, 0.0534], ["Si", 0.9989, 0.8345, 0.0539], ["Si", 0.0003, 0.334, 0.0538], ["C", 0.1667, 0.5, 0.0674], ["C", 0.3333, 0.8333, 0.0674], ["C", 0.1667, 1.0, 0.0674], ["C", 0.3333, 0.3333, 0.0674], ["C", 0.5, 0.6667, 0.0674], ["C", 0.5, 0.1667, 0.0674], ["C", 0.6667, 0.5, 0.0674], ["C", 0.8333, 0.8333, 0.0674], ["C", 0.6667, 1.0, 0.0674], ["C", 0.8333, 0.3333, 0.0674], ["C", 0.0, 0.6667, 0.0674], ["C", 0.0, 0.1667, 0.0674], ["Si", 0.1667, 0.5, 0.1081], ["Si", 0.3333, 0.8333, 0.1081], ["Si", 0.1667, 1.0, 0.1081], ["Si", 0.3333, 0.3333, 0.1081], ["Si", 0.5, 0.6667, 0.1081], ["Si", 0.5, 0.1667, 0.1081], ["Si", 0.6667, 0.5, 0.1081], ["Si", 0.8333, 0.8333, 0.1081], ["Si", 0.6667, 1.0, 0.1081], ["Si", 0.8333, 0.3333, 0.1081], ["Si", 0.0, 0.6667, 0.1081], ["Si", 0.0, 0.1667, 0.1081], ["C", 0.1667, 0.6667, 0.1216], ["C", 0.3333, 0.0, 0.1216], ["C", 0.1667, 0.1667, 0.1216], ["C", 0.3333, 0.5, 0.1216], ["C", 0.5, 0.8333, 0.1216], ["C", 0.5, 0.3333, 0.1216], ["C", 0.6667, 0.6667, 0.1216], ["C", 0.8333, 0.0, 0.1216], ["C", 0.6667, 0.1667, 0.1216], ["C", 0.8333, 0.5, 0.1216], ["C", 0.0, 0.8333, 0.1216], ["C", 0.0, 0.3333, 0.1216], ["Si", 0.1667, 0.6667, 0.1621], ["Si", 0.3333, 0.0, 0.1621], ["Si", 0.1667, 0.1667, 0.1621], ["Si", 0.3333, 0.5, 0.1621], ["Si", 0.5, 0.8333, 0.1621], ["Si", 0.5, 0.3333, 0.1621], ["Si", 0.6667, 0.6667, 0.1621], ["Si", 0.8333, 0.0, 0.1621], ["Si", 0.6667, 0.1667, 0.1621], ["Si", 0.8333, 0.5, 0.1621], ["Si", 0.0, 0.8333, 0.1621], ["Si", 0.0, 0.3333, 0.1621], ["C", 1.0, 0.5, 0.1755], ["C", 0.1667, 0.8333, 0.1755], ["C", 0.0, 0.0, 0.1755], ["C", 0.1667, 0.3333, 0.1755], ["C", 0.3333, 0.6667, 0.1755], ["C", 0.3333, 0.1667, 0.1755], ["C", 0.5, 0.5, 0.1755], ["C", 0.6667, 0.8333, 0.1755], ["C", 0.5, 1.0, 0.1755], ["C", 0.6667, 0.3333, 0.1755], ["C", 0.8333, 0.6667, 0.1755], ["C", 0.8333, 0.1667, 0.1755], ["Si", 1.0, 0.5, 0.2162], ["Si", 0.1667, 0.8333, 0.2162], ["Si", 0.0, 0.0, 0.2162], ["Si", 0.1667, 0.3333, 0.2162], ["Si", 0.3333, 0.6667, 0.2162], ["Si", 0.3333, 0.1667, 0.2162], ["Si", 0.5, 0.5, 0.2162], ["Si", 0.6667, 0.8333, 0.2162], ["Si", 0.5, 1.0, 0.2162], ["Si", 0.6667, 0.3333, 0.2162], ["Si", 0.8333, 0.6667, 0.2162], ["Si", 0.8333, 0.1667, 0.2162], ["C", 0.1667, 0.6667, 0.2297], ["C", 0.3333, 0.0, 0.2297], ["C", 0.1667, 0.1667, 0.2297], ["C", 0.3333, 0.5, 0.2297], ["C", 0.5, 0.8333, 0.2297], ["C", 0.5, 0.3333, 0.2297], ["C", 0.6667, 0.6667, 0.2297], ["C", 0.8333, 0.0, 0.2297], ["C", 0.6667, 0.1667, 0.2297], ["C", 0.8333, 0.5, 0.2297], ["C", 0.0, 0.8333, 0.2297], ["C", 0.0, 0.3333, 0.2297], ["H", 0.1667, 0.6667, 0.2527], ["H", 0.3333, 0.0, 0.2527], ["H", 0.1667, 0.1667, 0.2527], ["H", 0.3333, 0.5, 0.2527], ["H", 0.5, 0.8333, 0.2527], ["H", 0.5, 0.3333, 0.2527], ["H", 0.6667, 0.6667, 0.2527], ["H", 0.8333, 0.0, 0.2527], ["H", 0.6667, 0.1667, 0.2527], ["H", 0.8333, 0.5, 0.2527], ["H", 0.0, 0.8333, 0.2527], ["H", 0.0, 0.3333, 0.2527], ["O", 0.1573, 0.8109, 0.6243], ["Sc", 0.2983, 0.4974, 0.6489], ["O", 0.8632, 0.0911, 0.904], ["O", 0.3021, 0.0887, 0.8518], ["O", 0.0649, 0.0358, 0.7195], ["O", 0.489, 0.5707, 0.7848], ["O", 0.111, 0.4877, 0.7819], ["O", 0.6897, 0.3562, 0.6252], ["O", 0.2967, 0.5845, 0.6966], ["O", 0.892, 0.5885, 0.913], ["O", 0.3424, 0.1072, 0.7152], ["O", 0.0979, 0.3673, 0.9078], ["O", 0.5584, 0.6714, 0.8528], ["Ge", 0.2781, 0.0964, 0.8882], ["O", 0.1732, 0.7141, 0.925], ["Sc", 0.9765, 0.1796, 0.9418], ["O", 0.0074, 0.7506, 0.7344], ["O", 0.6846, 0.8443, 0.6241], ["Sc", 0.0918, 0.1349, 0.7627], ["O", 0.0412, 0.4534, 0.724], ["O", 0.5054, 0.4952, 0.9626], ["Sc", 0.2043, 0.5412, 0.9358], ["O", 0.6169, 0.9065, 0.7811], ["O", 0.5213, 0.0011, 0.6236], ["Sc", 0.843, 0.8204, 0.6488], ["Sc", 0.8295, 0.2933, 0.7158], ["Ge", 0.0807, 0.7357, 0.6574], ["O", 0.6759, 0.1493, 0.8415], ["O", 0.849, 0.68, 0.6221], ["O", 0.6447, 0.3305, 0.9627], ["O", 0.9333, 0.5629, 0.6689], ["Ge", 0.7385, 0.7704, 0.8436], ["Ge", 0.1663, 0.4107, 0.7105], ["O", 0.1199, 0.3331, 0.676], ["Ge", 0.6306, 0.2173, 0.8126], ["O", 0.7087, 0.6353, 0.6732], ["O", 0.7509, 0.6436, 0.7576], ["Sc", 0.6391, 0.9741, 0.6512], ["O", 0.5951, 0.3706, 0.8095], ["Ge", 0.5551, 0.6321, 0.6878], ["O", 0.1595, 0.3547, 0.9633], ["Sc", 0.4983, 0.9574, 0.758], ["O", 0.8574, 0.6707, 0.9636], ["Ge", 0.4652, 0.5511, 0.8807], ["O", 0.7467, 0.7754, 0.9135], ["O", 0.8508, 0.0041, 0.673], ["Sc", 0.8542, 0.1708, 0.8637], ["Sc", 0.6172, 0.7302, 0.7561], ["O", 0.9798, 0.1903, 0.7925], ["Sc", 0.2921, 0.0834, 0.81], ["O", 0.1098, 0.9643, 0.9013], ["Sc", 0.4845, 0.3041, 0.939], ["O", 0.3615, 0.6649, 0.9644], ["O", 0.0173, 0.5204, 0.9633], ["Sc", 0.5072, 0.352, 0.6469], ["O", 0.1418, 0.8344, 0.9666], ["O", 0.8349, 0.185, 0.9655], ["O", 0.7894, 0.7831, 0.8083], ["O", 0.8104, 0.2647, 0.6716], ["Ge", 0.8503, 0.4044, 0.6473], ["O", 0.8992, 0.1555, 0.7256], ["O", 0.5437, 0.5652, 0.7223], ["O", 0.3593, 0.1887, 0.6249], ["Sc", 0.8059, 0.9888, 0.7996], ["Ge", 0.9833, 0.3527, 0.8032], ["O", 0.2347, 0.3271, 0.7328], ["Ge", 0.4607, 0.3994, 0.787], ["O", 0.5863, 0.492, 0.8965], ["O", 0.2233, 0.785, 0.6824], ["O", 0.7597, 0.816, 0.716], ["O", 0.9927, 0.4751, 0.6222], ["O", 0.4817, 0.4982, 0.6228], ["Sc", 0.7499, 0.4628, 0.7705], ["O", 0.9986, 0.0301, 0.9634], ["O", 0.6713, 0.8513, 0.9663], ["Sc", 0.9262, 0.959, 0.8898], ["O", 0.1363, 0.9783, 0.7823], ["Ge", 0.7723, 0.6372, 0.9001], ["O", 0.6175, 0.1383, 0.7315], ["O", 0.4939, 0.9752, 0.6846], ["O", 0.4069, 0.6115, 0.9099], ["O", 0.4737, 0.0812, 0.7941], ["Sc", 0.9954, 0.1754, 0.6474], ["Ge", 0.8874, 0.9981, 0.7119], ["Sc", 0.1575, 0.9079, 0.7115], ["O", 0.0167, 0.8419, 0.6745], ["O", 0.8879, 0.9516, 0.7649], ["Ge", 0.006, 0.6664, 0.945], ["O", 0.1645, 0.3299, 0.622], ["Ge", 0.5053, 0.1254, 0.7025], ["O", 0.3352, 0.152, 0.9638], ["Sc", 0.4236, 0.3406, 0.7184], ["O", 0.2969, 0.264, 0.9023], ["O", 0.8317, 0.1571, 0.6228], ["Sc", 0.0874, 0.6171, 0.7539], ["Sc", 0.3154, 0.9419, 0.9401], ["O", 0.0546, 0.1556, 0.8643], ["O", 0.5147, 0.7599, 0.6729], ["O", 0.2866, 0.8203, 0.7353], ["Sc", 0.8103, 0.6422, 0.7153], ["O", 0.792, 0.3003, 0.79], ["O", 0.4721, 0.977, 0.9647], ["Sc", 0.9402, 0.7933, 0.7768], ["O", 0.3198, 0.6492, 0.6229], ["O", 0.3135, 0.4374, 0.86], ["Ge", 0.1787, 0.309, 0.8827], ["O", 0.9729, 0.3497, 0.8401], ["O", 0.848, 0.7312, 0.8662], ["Ge", 0.3793, 0.7824, 0.7027], ["O", 0.9516, 0.613, 0.7839], ["O", 0.802, 0.9588, 0.8485], ["O", 0.5111, 0.8122, 0.7302], ["O", 0.4216, 0.4421, 0.6758], ["O", 0.4159, 0.1068, 0.9108], ["O", 0.9963, 0.0077, 0.6236], ["O", 0.5605, 0.2927, 0.6859], ["Sc", 0.5614, 0.6901, 0.9428], ["O", 0.8025, 0.4562, 0.7301], ["O", 0.5205, 0.3497, 0.7555], ["O", 0.2872, 0.2553, 0.7936]]}, "structure_after_r2scan": {"lattice_angstrom": [[9.228, 5.328, 0.0], [-9.228, 5.328, 0.0], [0.0, 0.0, 46.593]], "sites_fractional": [["Si", 0.9998, 0.494, 0.5869], ["Si", 0.1637, 0.8271, 0.5891], ["Si", 0.001, 0.9996, 0.5881], ["Si", 0.1672, 0.331, 0.5865], ["Si", 0.3313, 0.6636, 0.5886], ["Si", 0.3365, 0.1667, 0.5902], ["Si", 0.4974, 0.5005, 0.588], ["Si", 0.6681, 0.8325, 0.5886], ["Si", 0.5013, 0.9976, 0.5894], ["Si", 0.6717, 0.3359, 0.5878], ["Si", 0.8362, 0.6675, 0.5878], ["Si", 0.8322, 0.1622, 0.5876], ["C", 0.1651, 0.6634, 0.5749], ["C", 0.3327, 0.9971, 0.5768], ["C", 0.1695, 0.1648, 0.5751], ["C", 0.3324, 0.4988, 0.5739], ["C", 0.5001, 0.831, 0.5755], ["C", 0.503, 0.3339, 0.5757], ["C", 0.6669, 0.6655, 0.5752], ["C", 0.8336, 0.9978, 0.5743], ["C", 0.6669, 0.1668, 0.5753], ["C", 0.8357, 0.5, 0.5746], ["C", 0.0021, 0.8339, 0.5747], ["C", 0.999, 0.3286, 0.5739], ["Si", 0.1664, 0.6661, 0.5342], ["Si", 0.3329, 0.9993, 0.5351], ["Si", 0.1673, 0.1659, 0.5343], ["Si", 0.3333, 0.5001, 0.5339], ["Si", 0.5, 0.8327, 0.5346], ["Si", 0.5006, 0.3333, 0.5345], ["Si", 0.6665, 0.6666, 0.5344], ["Si", 0.8332, 0.9995, 0.5341], ["Si", 0.6665, 0.1667, 0.5343], ["Si", 0.8336, 0.5, 0.5339], ["Si", 0.0007, 0.8338, 0.5342], ["Si", 0.9997, 0.3322, 0.5337], ["C", 0.1667, 0.5, 0.5207], ["C", 0.3333, 0.8333, 0.5207], ["C", 0.1667, 1.0, 0.5207], ["C", 0.3333, 0.3333, 0.5207], ["C", 0.5, 0.6667, 0.5207], ["C", 0.5, 0.1667, 0.5207], ["C", 0.6667, 0.5, 0.5207], ["C", 0.8333, 0.8333, 0.5207], ["C", 0.6667, 1.0, 0.5207], ["C", 0.8333, 0.3333, 0.5207], ["C", 0.0, 0.6667, 0.5207], ["C", 0.0, 0.1667, 0.5207], ["Si", 0.1667, 0.5, 0.4801], ["Si", 0.3333, 0.8333, 0.4801], ["Si", 0.1667, 1.0, 0.4801], ["Si", 0.3333, 0.3333, 0.4801], ["Si", 0.5, 0.6667, 0.4801], ["Si", 0.5, 0.1667, 0.4801], ["Si", 0.6667, 0.5, 0.4801], ["Si", 0.8333, 0.8333, 0.4801], ["Si", 0.6667, 1.0, 0.4801], ["Si", 0.8333, 0.3333, 0.4801], ["Si", 0.0, 0.6667, 0.4801], ["Si", 0.0, 0.1667, 0.4801], ["C", 0.1667, 0.6667, 0.4666], ["C", 0.3333, 0.0, 0.4666], ["C", 0.1667, 0.1667, 0.4666], ["C", 0.3333, 0.5, 0.4666], ["C", 0.5, 0.8333, 0.4666], ["C", 0.5, 0.3333, 0.4666], ["C", 0.6667, 0.6667, 0.4666], ["C", 0.8333, 0.0, 0.4666], ["C", 0.6667, 0.1667, 0.4666], ["C", 0.8333, 0.5, 0.4666], ["C", 0.0, 0.8333, 0.4666], ["C", 0.0, 0.3333, 0.4666], ["Si", 0.1667, 0.6667, 0.426], ["Si", 0.3333, 0.0, 0.426], ["Si", 0.1667, 0.1667, 0.426], ["Si", 0.3333, 0.5, 0.426], ["Si", 0.5, 0.8333, 0.426], ["Si", 0.5, 0.3333, 0.426], ["Si", 0.6667, 0.6667, 0.426], ["Si", 0.8333, 0.0, 0.426], ["Si", 0.6667, 0.1667, 0.426], ["Si", 0.8333, 0.5, 0.426], ["Si", 0.0, 0.8333, 0.426], ["Si", 0.0, 0.3333, 0.426], ["C", 1.0, 0.5, 0.4127], ["C", 0.1667, 0.8333, 0.4127], ["C", 0.0, 0.0, 0.4127], ["C", 0.1667, 0.3333, 0.4127], ["C", 0.3333, 0.6667, 0.4127], ["C", 0.3333, 0.1667, 0.4127], ["C", 0.5, 0.5, 0.4127], ["C", 0.6667, 0.8333, 0.4127], ["C", 0.5, 1.0, 0.4127], ["C", 0.6667, 0.3333, 0.4127], ["C", 0.8333, 0.6667, 0.4127], ["C", 0.8333, 0.1667, 0.4127], ["Si", 1.0, 0.5, 0.372], ["Si", 0.1667, 0.8333, 0.372], ["Si", 0.0, 0.0, 0.372], ["Si", 0.1667, 0.3333, 0.372], ["Si", 0.3333, 0.6667, 0.372], ["Si", 0.3333, 0.1667, 0.372], ["Si", 0.5, 0.5, 0.372], ["Si", 0.6667, 0.8333, 0.372], ["Si", 0.5, 1.0, 0.372], ["Si", 0.6667, 0.3333, 0.372], ["Si", 0.8333, 0.6667, 0.372], ["Si", 0.8333, 0.1667, 0.372], ["C", 0.1667, 0.6667, 0.3585], ["C", 0.3333, 0.0, 0.3585], ["C", 0.1667, 0.1667, 0.3585], ["C", 0.3333, 0.5, 0.3585], ["C", 0.5, 0.8333, 0.3585], ["C", 0.5, 0.3333, 0.3585], ["C", 0.6667, 0.6667, 0.3585], ["C", 0.8333, 0.0, 0.3585], ["C", 0.6667, 0.1667, 0.3585], ["C", 0.8333, 0.5, 0.3585], ["C", 0.0, 0.8333, 0.3585], ["C", 0.0, 0.3333, 0.3585], ["H", 0.1667, 0.6667, 0.3355], ["H", 0.3333, 0.0, 0.3355], ["H", 0.1667, 0.1667, 0.3355], ["H", 0.3333, 0.5, 0.3355], ["H", 0.5, 0.8333, 0.3355], ["H", 0.5, 0.3333, 0.3355], ["H", 0.6667, 0.6667, 0.3355], ["H", 0.8333, 0.0, 0.3355], ["H", 0.6667, 0.1667, 0.3355], ["H", 0.8333, 0.5, 0.3355], ["H", 0.0, 0.8333, 0.3355], ["H", 0.0, 0.3333, 0.3355], ["Si", 0.0003, 0.501, 0.0001], ["Si", 0.161, 0.8348, 0.0023], ["Si", 0.9979, 0.0063, 0.9985], ["Si", 0.1658, 0.3381, 0.999], ["Si", 0.3395, 0.6691, 0.0], ["Si", 0.3305, 0.164, 0.9999], ["Si", 0.4999, 0.4979, 0.9994], ["Si", 0.6694, 0.84, 0.0011], ["Si", 0.4956, 0.9965, 0.9996], ["Si", 0.6627, 0.3315, 0.9983], ["Si", 0.8365, 0.6688, 0.9994], ["Si", 0.8299, 0.1692, 0.0002], ["C", 0.1685, 0.6682, 0.0128], ["C", 0.3306, 0.9992, 0.0139], ["C", 0.1669, 0.1703, 0.0124], ["C", 0.3346, 0.5005, 0.013], ["C", 0.5003, 0.8347, 0.0142], ["C", 0.4981, 0.3323, 0.013], ["C", 0.6674, 0.6671, 0.0122], ["C", 0.834, 0.0046, 0.0141], ["C", 0.6619, 0.1661, 0.0128], ["C", 0.8322, 0.4991, 0.0124], ["C", 0.9964, 0.8372, 0.0138], ["C", 0.9996, 0.3359, 0.0135], ["Si", 0.1673, 0.6666, 0.0539], ["Si", 0.333, 0.0, 0.0542], ["Si", 0.1666, 0.1674, 0.0534], ["Si", 0.3335, 0.4996, 0.0537], ["Si", 0.4999, 0.8336, 0.0542], ["Si", 0.4995, 0.3331, 0.0537], ["Si", 0.6669, 0.6664, 0.0535], ["Si", 0.8337, 0.0009, 0.054], ["Si", 0.6655, 0.1664, 0.0535], ["Si", 0.8328, 0.4992, 0.0535], ["Si", 0.9987, 0.8345, 0.0541], ["Si", 1.0, 0.3338, 0.0539], ["C", 0.1667, 0.5, 0.0674], ["C", 0.3333, 0.8333, 0.0674], ["C", 0.1667, 1.0, 0.0674], ["C", 0.3333, 0.3333, 0.0674], ["C", 0.5, 0.6667, 0.0674], ["C", 0.5, 0.1667, 0.0674], ["C", 0.6667, 0.5, 0.0674], ["C", 0.8333, 0.8333, 0.0674], ["C", 0.6667, 1.0, 0.0674], ["C", 0.8333, 0.3333, 0.0674], ["C", 0.0, 0.6667, 0.0674], ["C", 0.0, 0.1667, 0.0674], ["Si", 0.1667, 0.5, 0.1081], ["Si", 0.3333, 0.8333, 0.1081], ["Si", 0.1667, 1.0, 0.1081], ["Si", 0.3333, 0.3333, 0.1081], ["Si", 0.5, 0.6667, 0.1081], ["Si", 0.5, 0.1667, 0.1081], ["Si", 0.6667, 0.5, 0.1081], ["Si", 0.8333, 0.8333, 0.1081], ["Si", 0.6667, 1.0, 0.1081], ["Si", 0.8333, 0.3333, 0.1081], ["Si", 0.0, 0.6667, 0.1081], ["Si", 0.0, 0.1667, 0.1081], ["C", 0.1667, 0.6667, 0.1216], ["C", 0.3333, 0.0, 0.1216], ["C", 0.1667, 0.1667, 0.1216], ["C", 0.3333, 0.5, 0.1216], ["C", 0.5, 0.8333, 0.1216], ["C", 0.5, 0.3333, 0.1216], ["C", 0.6667, 0.6667, 0.1216], ["C", 0.8333, 0.0, 0.1216], ["C", 0.6667, 0.1667, 0.1216], ["C", 0.8333, 0.5, 0.1216], ["C", 0.0, 0.8333, 0.1216], ["C", 0.0, 0.3333, 0.1216], ["Si", 0.1667, 0.6667, 0.1621], ["Si", 0.3333, 0.0, 0.1621], ["Si", 0.1667, 0.1667, 0.1621], ["Si", 0.3333, 0.5, 0.1621], ["Si", 0.5, 0.8333, 0.1621], ["Si", 0.5, 0.3333, 0.1621], ["Si", 0.6667, 0.6667, 0.1621], ["Si", 0.8333, 0.0, 0.1621], ["Si", 0.6667, 0.1667, 0.1621], ["Si", 0.8333, 0.5, 0.1621], ["Si", 0.0, 0.8333, 0.1621], ["Si", 0.0, 0.3333, 0.1621], ["C", 1.0, 0.5, 0.1755], ["C", 0.1667, 0.8333, 0.1755], ["C", 0.0, 0.0, 0.1755], ["C", 0.1667, 0.3333, 0.1755], ["C", 0.3333, 0.6667, 0.1755], ["C", 0.3333, 0.1667, 0.1755], ["C", 0.5, 0.5, 0.1755], ["C", 0.6667, 0.8333, 0.1755], ["C", 0.5, 1.0, 0.1755], ["C", 0.6667, 0.3333, 0.1755], ["C", 0.8333, 0.6667, 0.1755], ["C", 0.8333, 0.1667, 0.1755], ["Si", 1.0, 0.5, 0.2162], ["Si", 0.1667, 0.8333, 0.2162], ["Si", 0.0, 0.0, 0.2162], ["Si", 0.1667, 0.3333, 0.2162], ["Si", 0.3333, 0.6667, 0.2162], ["Si", 0.3333, 0.1667, 0.2162], ["Si", 0.5, 0.5, 0.2162], ["Si", 0.6667, 0.8333, 0.2162], ["Si", 0.5, 1.0, 0.2162], ["Si", 0.6667, 0.3333, 0.2162], ["Si", 0.8333, 0.6667, 0.2162], ["Si", 0.8333, 0.1667, 0.2162], ["C", 0.1667, 0.6667, 0.2297], ["C", 0.3333, 0.0, 0.2297], ["C", 0.1667, 0.1667, 0.2297], ["C", 0.3333, 0.5, 0.2297], ["C", 0.5, 0.8333, 0.2297], ["C", 0.5, 0.3333, 0.2297], ["C", 0.6667, 0.6667, 0.2297], ["C", 0.8333, 0.0, 0.2297], ["C", 0.6667, 0.1667, 0.2297], ["C", 0.8333, 0.5, 0.2297], ["C", 0.0, 0.8333, 0.2297], ["C", 0.0, 0.3333, 0.2297], ["H", 0.1667, 0.6667, 0.2527], ["H", 0.3333, 0.0, 0.2527], ["H", 0.1667, 0.1667, 0.2527], ["H", 0.3333, 0.5, 0.2527], ["H", 0.5, 0.8333, 0.2527], ["H", 0.5, 0.3333, 0.2527], ["H", 0.6667, 0.6667, 0.2527], ["H", 0.8333, 0.0, 0.2527], ["H", 0.6667, 0.1667, 0.2527], ["H", 0.8333, 0.5, 0.2527], ["H", 0.0, 0.8333, 0.2527], ["H", 0.0, 0.3333, 0.2527], ["O", 0.1565, 0.8119, 0.6244], ["Sc", 0.2961, 0.493, 0.648], ["O", 0.8564, 0.0847, 0.9045], ["O", 0.2981, 0.0869, 0.8521], ["O", 0.062, 0.0329, 0.7198], ["O", 0.4842, 0.5667, 0.785], ["O", 0.0977, 0.4828, 0.7817], ["O", 0.6871, 0.3544, 0.6255], ["O", 0.2948, 0.5807, 0.6964], ["O", 0.8878, 0.5875, 0.9132], ["O", 0.3392, 0.1029, 0.7157], ["O", 0.0913, 0.364, 0.9077], ["O", 0.552, 0.6728, 0.8532], ["Ge", 0.2749, 0.0958, 0.8887], ["O", 0.1708, 0.7123, 0.9253], ["Sc", 0.9752, 0.1773, 0.9424], ["O", 0.0009, 0.7507, 0.735], ["O", 0.6823, 0.8412, 0.6242], ["Sc", 0.088, 0.1316, 0.7629], ["O", 0.0377, 0.4441, 0.7235], ["O", 0.5034, 0.4937, 0.963], ["Sc", 0.1997, 0.5378, 0.9364], ["O", 0.611, 0.9014, 0.781], ["O", 0.5184, 0.9989, 0.624], ["Sc", 0.8401, 0.8166, 0.6484], ["Sc", 0.8259, 0.2881, 0.7161], ["Ge", 0.0779, 0.733, 0.6569], ["O", 0.6673, 0.153, 0.844], ["O", 0.8475, 0.6761, 0.6224], ["O", 0.6439, 0.3289, 0.9632], ["O", 0.9329, 0.5603, 0.669], ["Ge", 0.7315, 0.7696, 0.8438], ["Ge", 0.1653, 0.4062, 0.7098], ["O", 0.1189, 0.3261, 0.6757], ["Ge", 0.6234, 0.2126, 0.8137], ["O", 0.7071, 0.634, 0.6739], ["O", 0.7444, 0.6392, 0.7583], ["Sc", 0.6348, 0.9688, 0.651], ["O", 0.5846, 0.3638, 0.81], ["Ge", 0.5501, 0.6268, 0.6874], ["O", 0.1564, 0.3529, 0.9637], ["Sc", 0.4906, 0.9521, 0.7582], ["O", 0.8565, 0.6695, 0.964], ["Ge", 0.4583, 0.5474, 0.8805], ["O", 0.7414, 0.7706, 0.9139], ["O", 0.8488, 0.0006, 0.6731], ["Sc", 0.8466, 0.1661, 0.8652], ["Sc", 0.6105, 0.7265, 0.7561], ["O", 0.9763, 0.1872, 0.7929], ["Sc", 0.288, 0.0808, 0.8105], ["O", 0.1063, 0.9634, 0.9019], ["Sc", 0.4843, 0.3032, 0.94], ["O", 0.3581, 0.6629, 0.9646], ["O", 0.0147, 0.519, 0.9636], ["Sc", 0.5042, 0.3473, 0.6467], ["O", 0.1408, 0.8335, 0.9669], ["O", 0.8336, 0.1824, 0.9657], ["O", 0.7861, 0.7827, 0.8088], ["O", 0.8055, 0.2653, 0.6722], ["Ge", 0.8488, 0.4027, 0.6471], ["O", 0.8922, 0.1488, 0.7262], ["O", 0.5428, 0.5619, 0.7221], ["O", 0.3557, 0.1856, 0.6251], ["Sc", 0.8009, 0.9866, 0.7995], ["Ge", 0.9772, 0.3478, 0.8038], ["O", 0.2328, 0.3241, 0.7328], ["Ge", 0.4543, 0.3948, 0.7866], ["O", 0.582, 0.489, 0.8952], ["O", 0.2197, 0.7812, 0.6822], ["O", 0.758, 0.8139, 0.7173], ["O", 0.9922, 0.4736, 0.6225], ["O", 0.4798, 0.4952, 0.6232], ["Sc", 0.7442, 0.4594, 0.7722], ["O", 0.9974, 0.0291, 0.9639], ["O", 0.6687, 0.8474, 0.9666], ["Sc", 0.9213, 0.9541, 0.8905], ["O", 0.1316, 0.9753, 0.7831], ["Ge", 0.7668, 0.6336, 0.8999], ["O", 0.6126, 0.1366, 0.7322], ["O", 0.4927, 0.9723, 0.6852], ["O", 0.4013, 0.6049, 0.9101], ["O", 0.4692, 0.0753, 0.7949], ["Sc", 0.9952, 0.1702, 0.6468], ["Ge", 0.8846, 0.9949, 0.7117], ["Sc", 0.1532, 0.904, 0.7114], ["O", 0.0133, 0.8379, 0.6745], ["O", 0.8854, 0.9496, 0.7655], ["Ge", 0.0042, 0.6659, 0.9453], ["O", 0.1619, 0.3267, 0.6219], ["Ge", 0.5022, 0.1223, 0.7027], ["O", 0.3345, 0.1516, 0.9643], ["Sc", 0.4198, 0.3362, 0.718], ["O", 0.2899, 0.262, 0.9021], ["O", 0.8311, 0.1565, 0.6232], ["Sc", 0.066, 0.604, 0.7527], ["Sc", 0.3141, 0.9416, 0.9406], ["O", 0.0461, 0.1503, 0.8647], ["O", 0.514, 0.7585, 0.6735], ["O", 0.2793, 0.8155, 0.7348], ["Sc", 0.8033, 0.6381, 0.7163], ["O", 0.7846, 0.2945, 0.7913], ["O", 0.4705, 0.9765, 0.965], ["Sc", 0.9358, 0.7913, 0.7773], ["O", 0.3188, 0.6481, 0.6233], ["O", 0.3062, 0.4351, 0.8598], ["Ge", 0.1714, 0.3062, 0.8824], ["O", 0.9683, 0.3431, 0.8406], ["O", 0.842, 0.7304, 0.8662], ["Ge", 0.3732, 0.778, 0.7026], ["O", 0.9433, 0.6104, 0.7851], ["O", 0.7931, 0.9575, 0.8485], ["O", 0.502, 0.8052, 0.7308], ["O", 0.4182, 0.4376, 0.6759], ["O", 0.413, 0.1069, 0.9111], ["O", 0.9942, 0.0036, 0.6236], ["O", 0.5577, 0.2914, 0.6867], ["Sc", 0.5553, 0.6871, 0.9434], ["O", 0.8156, 0.4604, 0.7328], ["O", 0.5175, 0.3474, 0.7553], ["O", 0.2816, 0.2507, 0.7931]]}, "definitions": "The barrier for holes is the channel's valence edge less the insulator's, and that for electrons is the insulator's conduction edge less the channel's. By our own rule, the glass's valence edge passes over one filled level for every 20 anions, which in oxides usually puts it 0.2 to 0.7 eV under the highest, and with nitrogen can put it further. Its conduction edge passes over up to as many empty levels that are spread over fewer than ten atoms.", "run_times": ["r²SCAN and HSE06 on the channel's crystal (8 atoms): 8 s on 16 vCPUs (Intel Xeon).", "melt, quench and vibrations of the glass with PET-MAD, 6 runs (108 atoms): 960 to 2,098 s each on 4 vCPUs (AMD EPYC, Intel Xeon).", "r²SCAN relaxation of the glass in the DFT code, 6 runs (108 atoms): 182 to 1,294 s each on 16 vCPUs (Intel Xeon).", "levels of the glass in the DFT code, once with HSE06 and twice with dielectric-dependent PBE0, 6 runs (108 atoms): 480 to 925 s each on 16 vCPUs (Intel Xeon).", "melt and quench of the insulator on the channel with PET-MAD, 10 runs (288 atoms): 1,098 to 3,209 s each on 16 vCPUs (AMD EPYC).", "r²SCAN relaxation of the stack in the DFT code, 10 runs (384 atoms): 217 to 687 s each on 16 vCPUs (Intel Xeon)."]}